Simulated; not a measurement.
{"formula": "LaPt3Al6", "space_group": "P2_1/m", "property": "Bader charges", "method": {"name": "r²SCAN, with Bader's analysis of the density", "program": "our DFT code", "known_error": "In our tests on over 100 crystals, our DFT code's and VASP's mean charges of an element differed by 0.01 e in the median, and by about 0.3 e at most, in perchlorates, where our DFT code's match a calculation with all the electrons."}, "notes": ["Sites are numbered by element in the order of the structure's list, and are given only where an element's atoms differ by 0.05 e or more.", "A Bader charge is not an oxidation state: in a salt it's usually smaller, and in an alloy it also counts how the atoms share the space.", "Our own script averages the atoms' charges, and gives any maximum of the density on a bond between two like atoms of a non-metal or metalloid to those atoms.", "Electrons between the atoms, as in an electride, count as an atom's unless the density has a maximum there.", "The values leave out spin–orbit coupling."], "structure": {"cell": {"a": 8.876, "b": 4.301, "c": 9.546, "beta": 91.94}, "sites": [["La", "2e", 0.0515, 0.25, 0.302], ["Pt", "2e", 0.179, 0.25, 0.8955], ["Pt", "2e", 0.3982, 0.25, 0.1584], ["Pt", "2e", 0.714, 0.25, 0.4793], ["Al", "2e", 0.2123, 0.25, 0.6315], ["Al", "2e", 0.4307, 0.25, 0.4248], ["Al", "2e", 0.4655, 0.25, 0.9102], ["Al", "2e", 0.6857, 0.25, 0.2074], ["Al", "2e", 0.6964, 0.25, 0.7385], ["Al", "2e", 0.8939, 0.25, 0.9682]], "relaxed_in": "r²SCAN", "starting_structure": "a calculated one from the Alexandria database"}, "values": {"mean_charges_e": {"La": 1.47, "Pt": -3.82, "Al": 1.66}, "charges_of_unlike_sites_e": {"Pt1": -3.63, "Pt2": -3.74, "Pt3": -4.09, "Al1": 1.49, "Al2": 1.94, "Al3": 1.99, "Al4": 1.91, "Al5": 1.32, "Al6": 1.34}, "mean_basin_volumes_Å3": {"La": 22.9, "Pt": 35.9, "Al": 8.6}}, "ground_state": {"method": "r²SCAN", "program": "our DFT code", "energy_above_hull_meV_per_atom": 79, "magnetic_order": "none"}, "run_times": {"this_property": ["Our DFT code, r²SCAN single point with Bader charges (20 atoms, 252 k-points): 25 s on 16 vCPUs (AMD EPYC)."]}}